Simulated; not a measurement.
{"formula": "Y2Sc5", "space_group": "C2/m", "property": "electric field gradients and quadrupole couplings", "method": {"name": "r²SCAN", "program": "dft", "known_error": "In our tests on 74 crystals, none a known magnet or with a U, 83 quadrupole couplings lay typically 10% from the measured ones, but small ones can be far off, and in four salts with nearly degenerate d orbitals Fe's Mössbauer splittings were mostly 1.6 to 3 times too large."}, "notes": ["The gradients are for atoms at rest. Vzz is the tensor's principal value of largest size. A coupling is the size of eQVzz/h, for the isotope's tabulated quadrupole moment Q (Stone, IAEA, INDC(NDS)-0833, 2021). A site's number counts its element's sites in the structure's order.", "The gradients are those of the magnetic state, whose order, uneven filling of the orbitals or slight distortion can give a site a gradient or an asymmetry that the structure's symmetry forbids. Where it makes a site's atoms differ, the largest is given. An NQR line leaves out the hyperfine field of that order, which would split it.", "The remaining notes are on the crystal's structure and ground state.", "r²SCAN can give a metal moments that are too large, or that the real one lacks, and can choose the wrong order."], "caution": "Some of these results are doubtful; see the notes after them.", "values": {"sites": {"Y": {"Vzz_1e21_V_per_m2": -0.76, "asymmetry": 0.78}, "Sc1": {"Vzz_1e21_V_per_m2": 1.29, "asymmetry": 0.2, "Vzz_axis": "at 47° to its shortest bond (to Y)", "isotope": "45Sc", "quadrupole_coupling_size_MHz": 6.86, "highest_NQR_line_MHz": 1.46}, "Sc2": {"Vzz_1e21_V_per_m2": 0.7, "asymmetry": 0.5, "Vzz_axis": "at 25° to its shortest bond (to Y)", "isotope": "45Sc", "quadrupole_coupling_size_MHz": 3.72, "highest_NQR_line_MHz": 0.775}, "Sc3": {"Vzz_1e21_V_per_m2": 0.57, "asymmetry": 0.45, "Vzz_axis": "at 22° to its shortest bond (to Y)", "isotope": "45Sc", "quadrupole_coupling_size_MHz": 3.01, "highest_NQR_line_MHz": 0.631}}}, "structure": {"cell": {"a": 10.675, "b": 4.89, "c": 7.494, "beta": 97.74}, "sites": [["Y", "4i", 0.4298, 0, 0.28], ["Sc", "2a", 0, 0, 0], ["Sc", "4i", 0.1478, 0, 0.4271], ["Sc", "4i", 0.2872, 0, 0.8541]], "relaxed_in": "r²SCAN", "starting_structure": "a calculated one from the Alexandria database"}, "ground_state": {"method": "r²SCAN", "program": "dft", "energy_above_hull_meV_per_atom": 94, "magnetic_order": "antiferromagnetic"}, "notes_on_the_results": {"notes": ["At Y, a coarser mesh of k-points may change the gradient by up to a quarter, or by 0.04 × 10²¹ V/m² where it is small."]}, "run_times": {"this_property": ["r²SCAN single point with electric field gradients, 2 runs (14 atoms, spin-polarised): 92 s (240 k-points) and 3.8 min (540 k-points) on 16 vCPUs (AMD EPYC)."]}}